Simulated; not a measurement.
{"formula": "FeCr2S4", "space_group": "Fd-3m", "property": "sound speeds, the Debye temperature, and rough estimates of the thermal conductivity", "method": {"name": "Christoffel's equation for sound, starting from the crystal as relaxed in PBE", "program": "dft", "run_in": "PBE", "by_quantity": ["Debye temperature, longitudinal speed of sound, transverse speed of sound: PBE, from the elastic constants"], "in_general": "The elastic constants, from strained cells in the ground state's own method, give the speeds and the Debye temperature. Cahill's model gives the conductivity of a glass, and Slack's formula a rough one for the crystal, with no scattering calculated and the anharmonicity guessed from Poisson's ratio. In our test on 51 measured crystals, with r²SCAN's elastic constants, Slack's was typically off by a factor of 2.6, either way. The ground state's own program gives the stresses. Our own scripts fit the elastic constants to them, and apply the published formulas.", "caveats": ["The ground state's runs didn't search the filling of the open d or f shell, so a state of lower energy, perhaps with a gap, may have been missed."]}, "values": {"longitudinal_sound_speed_of_a_polycrystal_in_km/s": 5.87, "shear_sound_speed_of_a_polycrystal_in_km/s": 3.19, "Debye_mean_of_the_sound_speeds_in_km/s": 3.56, "highest_sound_speed_in_any_direction_in_km/s": 5.92, "lowest_sound_speed_in_any_direction_in_km/s": 3.08, "acoustic_impedance_of_a_polycrystal_in_MRayl": 23.2, "Debye_temperature_from_the_elastic_constants_in_K": 409, "least_lattice_thermal_conductivity_at_300_K_by_Cahill's_model_in_W/(m_K)": 0.9, "lattice_thermal_conductivity_at_300_K_by_Slack's_formula_in_W/(m_K)": null}, "structure": {"origin_choice": 2, "cell": {"a": 9.897}, "sites": [["Fe", "8a", 0.125, 0.125, 0.125], ["Cr", "16d", 0.5, 0.5, 0.5], ["S", "32e", 0.2579, 0.2579, 0.2579]], "relaxed_in": "PBE", "starting_structure": "a measured one from the Crystallography Open Database"}, "notes_on_the_results": {"notes": ["Sound, from the elastic constants by the DFT code's PBE: in a polycrystal 5.87 km/s lengthwise and 3.19 in shear, from a bulk modulus of 82.3 GPa, a shear modulus of 40.1 GPa and a density of 3.95 g/cm³. Its acoustic impedance is 23.2 MRayl.", "The three waves' speeds in km/s are 5.79, 3.26 and 3.26 along a. Over all directions they range from 3.08 to 5.92.", "Debye temperature: 409 K, from a mean speed of 3.56 km/s, which is over the single crystal's directions and weights the slowest waves most.", "Cahill's model gives 0.90 W/(m K) at 300 K for the conductivity that its lattice would have as a glass, which is roughly the least that it could have.", "In PBE it is a metal, whose electrons carry and scatter heat, so Slack's estimate is left out."]}, "run_times": {"this_calculation": ["PBE relaxation in a fixed cell for the elastic constants, 3 runs (14 atoms, 10×10×10 k-mesh, spin-polarised): from 11 s (2 steps) to 1.9 min (5 steps) on 16 vCPUs (AMD EPYC), summing to 3.8 min."]}}